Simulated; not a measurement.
{"formula": "K6CrP4", "space_group": "P6_3mc", "property": "relaxed structure and formation energy", "method": {"name": "r²SCAN+rVV10", "program": "dft"}, "notes": ["A learned potential took the relaxation's first steps, and DFT finished it. No distortion of lower symmetry was looked for, except any that an order of spins or orbitals brings, so the crystal may be unstable against one.", "The hull is built from a list of measured and predicted phases of these elements, in the same method. Most of those were relaxed by a learned potential and then loosely by DFT, which in a few left the potential's cell as it was.", "In our tests the cohesive energies of 22 transition metals missed by 0.4 eV per atom on average, and a compound carries its elements' errors in proportion.", "A label such as K1 counts that element's sites, in the structure's order.", "The formation energy is relative to bcc K, antiferromagnetic bcc Cr and black P (measured enthalpies usually start from red P or else from white P, which lies higher).", "Our list of phases has no other structure of this formula, so none was compared.", "r²SCAN puts the magnetic metals Cr, Fe and Co too low in energy beside many of their compounds, so one that has been made can seem unstable, most of all where that element is among its competing phases. In our tests, the formation energies of CoSb, Co₂P, Zr₂Co, HfCo₂, FeGe, FeSi and Cr₃Si lay about 0.1 to 0.2 eV per atom above measured ones, but those of Pt's alloys with Cr or Fe (CrPt₃, FePt, FePt₃ and Fe₃Pt) lay about as far below."], "caution": "Some of these results are doubtful; see the notes after them.", "structure": {"cell": {"a": 9.839, "c": 7.85}, "sites": [["K", "6c", 0.1452, 0.8548, 0], ["K", "6c", 0.4687, 0.5313, 0.3154], ["Cr", "2b", "1/3", "2/3", 0.7068], ["P", "2b", "1/3", "2/3", 0.9856], ["P", "6c", 0.2097, 0.7903, 0.6172]], "relaxed_in": "r²SCAN+rVV10", "before_relaxation": {"source": "a guess, made by putting other elements into a known structure and scaling its cell", "space_group": "P6_3mc", "cell": {"a": 9.967, "c": 7.933}, "sites": [["K", "6c", 0.146, 0.854, 0], ["K", "6c", 0.4677, 0.5323, 0.3192], ["Cr", "2b", "1/3", "2/3", 0.7099], ["P", "2b", "1/3", "2/3", 0.9988], ["P", "6c", 0.206, 0.794, 0.6178]]}}, "values": {"formation_energy_eV_per_atom": -0.448, "energy_above_hull_meV_per_atom": 26, "cohesive_energy_eV_per_atom": 2.58, "band_gap_eV": 0.59, "gap_is_direct": false, "least_direct_gap_eV": 0.72, "density_g_per_cm3": 2.07, "volume_Å3_per_atom": 29.92, "magnetic_order": "none", "dimensions_of_bonding": 3, "is_polar": true, "nearest_neighbours_Å": {"Cr–P": 2.19, "K–P": 3.2}, "neighbours": {"K1": "4 P (1 at 3.20, 1 at 3.21 and 2 at 3.30 Å) [KP₄, with angles of 68, 103, 109 and 139°]", "K2": "6 P at 3.24 to 3.63 Å, 1 Cr at 3.48 Å and 2 K at 3.60 Å", "Cr": "4 P (1 at 2.19 and 3 at 2.22 Å) [CrP₄ tetrahedron]", "P1": "1 Cr at 2.19 Å and 9 K (3 at 3.21, 3 at 3.47 and 3 at 3.63 Å)", "P2": "1 Cr at 2.22 Å and 7 K at 3.20 to 3.34 Å"}, "lowest_mixture_of_other_formulas": [{"formula": "K5P4", "space_group": "C2/m", "share_of_atoms": 0.409, "formation_energy_eV_per_atom": -0.547, "structure_is_by_analogy": true}, {"formula": "K3P", "space_group": "P6_3/mmc", "share_of_atoms": 0.364, "formation_energy_eV_per_atom": -0.36, "structure_is_from": "the Materials Project"}, {"formula": "KCr2P2", "space_group": "I4/mmm", "share_of_atoms": 0.227, "formation_energy_eV_per_atom": -0.526, "structure_is_from": "our own calculations"}], "energy_above_that_mixture_meV_per_atom": 26}, "notes_on_the_results": {"notes": ["With a gap as narrow as this crystal's, r²SCAN+rVV10 can put the wrong valley lowest, as it does in Ge.", "No moments survive from a start with parallel spins.", "The band gap is indirect, from Γ to K. The least direct gap lies at K.", "At its size, the gap in r²SCAN+rVV10 is typically 20 to 40% too narrow, by our tests, and can be under half the real one."], "on_the_method": {"known_error": "On compounds with a large volume per atom in our tests, it missed measured formation enthalpies by 0.06 eV per atom and volumes by 1.7% on average. Its competing phases and elements may have used any of our builds. Put on one zero, their energies agreed within 0.13 meV per atom in nine of ten, but about one magnetic run in fifty ended in another state."}}, "run_times": {"relaxation_and_ground_state": ["The learned potential PET-OMat, first guess at the structure, which DFT may not use (22 atoms): 14 s on 4 vCPUs (AMD EPYC).", "r²SCAN+rVV10 single point (22 atoms, 3×3×3 k-mesh, spin-polarised): 72 s on 4 vCPUs (Intel Xeon).", "r²SCAN+rVV10 single point, 2 runs (22 atoms): 7 s (80 k-points) and 17 s (96 k-points) on 16 vCPUs.", "r²SCAN+rVV10 relaxation (22 atoms, 36 k-points, 6 steps): 25 s on 16 vCPUs (Intel Xeon).", "r²SCAN+rVV10 single point with band energies, 2 runs (22 atoms, 4×4×4 k-mesh): 7 s (bands at 12 k-points) and 37 s (bands at 41 k-points) on 16 vCPUs.", "Together these used 31 vCPU-minutes."]}}